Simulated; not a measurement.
{"formula": "SrAgAl3", "space_group": "Cmcm", "property": "plasma frequency and Fermi velocity", "method": {"name": "r²SCAN", "program": "The DFT code and BoltzTraP2 26.3.1", "known_error": "In our tests on 28 metals, its plasma frequencies missed the measured ones by 13% in the median and were mostly too high, most of all in the magnets Fe and FeSn, at 1.7 and 2.6 times the measured."}, "notes": ["BoltzTraP2 interpolated the bands from 170 irreducible k-points. The sums over the Fermi surface are at 300 K, without spin–orbit coupling. The plasma frequency is Drude's, unscreened. All electrons are taken to have one mean free path λ, which isn't calculated. Correlations that make electrons heavier are left out."], "structure": {"cell": {"a": 6.291, "b": 11.361, "c": 6.093}, "sites": [["Sr", "4c", 0, 0.2442, 0.25], ["Ag", "4c", 0, 0.8763, 0.25], ["Al", "4c", 0, 0.6451, 0.25], ["Al", "8e", 0.267, 0, 0]], "relaxed_in": "r²SCAN", "starting_structure": "a calculated one from the Open Quantum Materials Database"}, "values": {"plasma_frequency_eV": 4.66, "rms_fermi_velocity_1e5_m_per_s": 7.28, "resistivity_times_mean_free_path_1e-16_ohm_m2": 17.6, "lowest_plasma_frequency_eV": 4.31, "highest_plasma_frequency_eV": 4.94, "resistivity_times_mean_free_path_along_best_axis_1e-16_ohm_m2": 16.5, "resistivity_times_mean_free_path_along_worst_axis_1e-16_ohm_m2": 19.5}, "ground_state": {"method": "r²SCAN", "program": "dft", "energy_above_hull_meV_per_atom": 0, "magnetic_order": "none"}, "notes_on_the_results": {"notes": ["The plasma frequency is 4.94 eV along b, 4.69 along c and 4.31 along a, with a root mean square of 4.66. On their own k-mesh, these sums have 0.34 states per eV and atom at the Fermi level.", "The resistivity times λ is 16.5 × 10⁻¹⁶ Ω m² along b, 17.1 along c and 19.5 along a, with a harmonic mean of 17.6."]}, "run_times": {"this_property": ["r²SCAN single point with band energies, 3 runs (10 atoms, 200 k-points): from 6 s (bands at 69 k-points) to 15 s (bands at 320 k-points) on 16 vCPUs (AMD EPYC), summing to 32 s.", "BoltzTraP2, band interpolation and Boltzmann transport, 2 runs (10 atoms, 6 bands): 9 s (69 irreducible k-points) and 9 s (170 irreducible k-points) on 4 vCPUs (AMD EPYC).", "Together these used 9.7 vCPU-minutes."]}}